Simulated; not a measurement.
{"formula": "LaAm5N6", "space_group": "C2/m", "property": "band gap", "method": {"name": "HSE06, without phonons or spin–orbit coupling", "program": "dft"}, "notes": ["HSE06 exaggerates a metal's splitting of the spins, and can make a half-metal of one that really has no such gap, or no moments.", "The calculation keeps the crystal's symmetry, so it could miss a gap that needs orbitals or charges to order, or atoms to pair.", "The remaining notes are on the crystal's structure and ground state.", "Nearly all the compounds of Am from which the hull is built are copies of like elements' compounds, so a missing competing phase is likelier than usual.", "A partly filled 5f shell has several states in r²SCAN, and a calculation can end in one that is up to 0.1 eV per atom above the lowest, with another gap and another ranking of the magnetic orders. In our tests, r²SCAN's volumes for metals with moments on americium ran from 4 to 15% too large. In our tests against measurement, r²SCAN bound trivalent americium too weakly, by about 0.8 eV for each Am atom, and tetravalent by 0.4. So it can make americium divalent where it really isn't.", "The ground state's moments on americium are the spins alone, without the orbital moments that spin–orbit coupling brings. In trivalent americium, the usual kind, the orbital moment cancels the spin, so americium may really have no moment.", "DFT can miss strong correlation in the 5f bands of americium, so the real states at the Fermi level may be quite different.", "r²SCAN can give a metal moments that are too large, or that the real one lacks, and can choose the wrong order."], "caution": "Some of these results are doubtful; see the notes after them.", "structure": {"cell": {"a": 6.182, "b": 10.71, "c": 6.179, "beta": 109.48}, "sites": [["La", "2a", 0, 0, 0], ["Am", "2d", 0, 0.5, 0.5], ["Am", "4g", 0, 0.3334, 0], ["Am", "4h", 0, 0.1684, 0.5], ["N", "4i", 0.2611, 0, 0.739], ["N", "8j", 0.2402, 0.325, 0.7455]], "relaxed_in": "r²SCAN", "starting_structure": "a guess, made by putting other elements into another crystal's structure, with its cell estimated from like compounds, by learned potentials and a fit to DFT's volumes"}, "values": {"band_gap_eV": 0.0}, "ground_state": {"method": "r²SCAN", "program": "dft", "energy_above_hull_meV_per_atom": 15, "band_gap_eV": 0.0, "band_gap_with_spin_orbit_eV": 0.0, "magnetic_order": "ferromagnetic"}, "notes_on_the_results": {"notes": ["It is a half-metal in HSE06: the minority spin has a gap of 1.65 eV, with the Fermi level about 1.3 eV above the gap's lower edge.", "In r²SCAN it is a half-metal too.", "The remaining notes are on the crystal's structure and ground state.", "Spin–orbit coupling takes the ground state's density of states at the Fermi level from 0.79 to 1.07 per eV per atom. So large a change may come from a sharp peak, and is then unreliable."], "on_the_method": {"known_error": "In our tests HSE06 and r²SCAN disagreed on which magnets are half-metals, as on Co₂MnSi and Co₂FeSi, and we have no test of one spin's gap against measurement."}}, "run_times": {"this_property": ["HSE06 single point with band energies, 2 runs (12 atoms, 100 k-points, bands at 15 k-points, spin-polarised): 45 to 56 min each on 16 vCPUs (Intel Xeon).", "PBEsol+U single point, 3 runs (12 atoms, 18 k-points, spin-polarised): 24 s to 3.9 min each on 4 vCPUs (Intel Xeon), summing to 4.7 min.", "PBEsol+U search for the lowest filling of the orbitals (12 atoms, 18 k-points, spin-polarised, light settings): 4.8 min on 4 vCPUs (Intel Xeon).", "Together these used 28 vCPU-hours."]}}